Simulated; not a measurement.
{"material": "amorphous In₈₇Zn₁₃ oxide", "family": "amorphous oxide semiconductors", "design": {"base": "In", "second": "Zn", "second_percent": 13, "third": null, "third_percent": 0, "fourth": null, "fourth_percent": 0}, "nominal_atomic_percent": {"In": 35.73, "O": 58.93, "Zn": 5.34}, "method": "One cell of this glass, which learned potentials quenched from the melt and DFT then relaxed. One cell's values scatter about the glass's. Springs kept the hot anions from pairing. So fast a quench leaves more disorder than a real glass has, and the composition may really crystallise or unmix. VASP then calculated the cells in r²SCAN+rVV10 at one k-point, without spin. A cell counts as relaxed if no force is over 0.15 eV/Å. A learned potential proposes how the ions follow a strain or a field, and directions in which it slides are pinned. That can leave one cell's modulus a fifth too high. The moduli are Voigt's averages, an upper bound. Neighbours are counted within 1.32 times the cation's usual distance to its three nearest anions, and their means are over the cations. The mean bond length averages each kind of bond's median. The formation energy is from the elements' crystals and molecules, whose runs had their own cutoff and k-meshes, with no correction. The electrons' responses are plain r²SCAN's. The spectrum is of independent electrons on a finer mesh, with the empty bands raised by HSE06's shift. Tauc's line is fitted where α is 30,000 to 200,000 per cm, and no gap is given where it ends well below the cells' lowest transitions. The index is at 633 nm, from ε∞ in a finite field, with that spectrum's dispersion.", "check_against_measurements": {"summary": "Against measurements on dense films and bulk glasses of oxides and oxynitrides, this method's mean error, and its root-mean-square error in a change, were: density 1% low and 5% (45 cases); Young's modulus 18% low and 21% (29 cases); index 1% high and 3% (34 cases); dielectric constant κ 3% low and 37% (76 cases); Tauc gap 13% low and 23% (31 cases, and 1 with no value). Over amorphous materials of all sorts, they were 1% high and 2% for 50 bond lengths, and 1% high and 13% for 53 coordination numbers. No formation energy or thermal conductivity was compared.", "properties": {"density": {"bar": "met", "least_change_taken_as_resolved": "12%"}, "Young's modulus": {"bar": "missed, with an error in a change of 21% (23% among films), against a bar of 11% and 64% for predicting no change", "least_change_taken_as_resolved": "26%"}, "refractive index": {"bar": "missed, with an error in a change of 4.1% among films, against a bar of 3.5% and 19% for predicting no change", "least_change_taken_as_resolved": "7%"}, "dielectric constant κ": {"bar": "missed, with an error in a change of 37% (45% among films), against a bar of 15% and 90% for predicting no change", "least_change_taken_as_resolved": "57%"}, "mean bond length": {"bar": "missed, with an error in a change of 2.7% among films, against a bar of 2% and 22% for predicting no change", "least_change_taken_as_resolved": "4%"}, "mean coordination number": {"bar": "missed, with an error in a change of 13% (15% among films), against a bar of 10% and 69% for predicting no change", "least_change_taken_as_resolved": "17%"}}}, "atoms_in_the_cell": {"In": 36, "O": 60, "Zn": 6}, "density_g_per_cm3": 6.774, "youngs_modulus_gpa": 116.004, "mean_coordination": 5.548, "mean_bond_length_angstrom": 2.148, "formation_energy_ev_per_atom": -1.766, "bulk_modulus_gpa": 118.627, "shear_modulus_gpa": 43.382, "failures": [], "structure_from_the_learned_potential": {"cubic_cell_side_angstrom": 11.057, "positions_angstrom": {"In": [[1.746, 1.363, 10.065], [0.674, 6.69, 3.191], [1.055, 9.381, 1.15], [7.052, 0.988, 0.285], [5.197, 3.039, 5.824], [5.507, 6.128, 4.384], [4.711, 3.586, 1.008], [10.845, 7.21, 6.173], [5.028, 0.117, 5.113], [2.628, 5.82, 5.903], [7.437, 2.871, 3.085], [10.154, 6.786, 0.253], [3.663, 0.3, 1.819], [6.933, 6.097, 10.487], [1.833, 7.144, 8.895], [3.187, 8.666, 3.983], [2.174, 10.064, 7.355], [10.073, 8.92, 8.824], [2.232, 2.192, 6.92], [8.145, 8.349, 5.084], [4.845, 1.828, 8.885], [9.114, 9.7, 2.274], [4.916, 7.682, 7.49], [3.708, 6.685, 1.064], [4.205, 9.891, 10.041], [1.325, 4.454, 0.441], [8.278, 0.467, 4.856], [7.733, 5.951, 7.35], [2.666, 3.393, 3.561], [8.717, 5.682, 2.948], [7.132, 10.951, 7.73], [10.498, 1.718, 2.054], [10.967, 4.199, 8.12], [9.074, 3.772, 10.694], [8.02, 3.003, 7.786], [5.999, 8.822, 2.037]], "O": [[6.372, 6.836, 8.635], [9.748, 2.535, 8.908], [3.952, 3.242, 7.523], [0.686, 8.597, 7.572], [8.606, 0.966, 2.887], [5.92, 9.564, 8.762], [11.027, 5.449, 1.732], [2.469, 10.638, 0.161], [0.276, 0.176, 8.99], [1.615, 3.147, 8.828], [4.107, 4.576, 4.801], [9.321, 4.734, 6.971], [9.052, 1.863, 0.393], [0.929, 5.899, 7.335], [1.08, 0.415, 6.305], [3.287, 8.696, 8.573], [8.455, 5.493, 0.865], [6.901, 1.569, 9.236], [6.689, 4.109, 6.701], [0.439, 8.138, 10.279], [4.687, 7.38, 2.931], [6.882, 4.871, 3.495], [2.182, 7.784, 2.05], [8.698, 1.142, 6.762], [3.825, 2.988, 10.301], [4.903, 8.373, 0.292], [5.342, 5.512, 0.538], [8.594, 7.657, 10.163], [3.489, 6.047, 7.868], [10.487, 8.131, 1.902], [3.956, 2.214, 2.403], [9.801, 6.719, 4.397], [1.49, 7.574, 4.899], [10.562, 10.815, 1.133], [5.528, 1.086, 6.964], [3.339, 1.841, 5.093], [9.449, 9.836, 4.381], [7.698, 4.514, 9.357], [2.961, 4.689, 1.826], [0.839, 2.098, 3.582], [3.411, 9.995, 5.644], [0.285, 2.907, 6.426], [6.425, 1.758, 4.532], [7.443, 10.012, 0.875], [9.086, 7.889, 7.09], [3.129, 0.544, 8.61], [4.104, 7.338, 5.561], [6.904, 10.091, 5.699], [2.107, 10.371, 2.995], [7.701, 8.016, 2.949], [4.91, 10.236, 3.159], [2.503, 5.868, 10.44], [5.02, 0.441, 0.089], [6.643, 2.814, 1.187], [6.734, 7.025, 5.823], [1.327, 4.858, 4.43], [10.725, 5.016, 10.135], [0.852, 2.441, 0.576], [8.646, 10.381, 9.196], [9.434, 3.609, 3.298]], "Zn": [[7.307, 9.103, 10.093], [10.844, 3.552, 4.679], [1.658, 0.503, 4.452], [10.591, 1.186, 7.351], [9.84, 0.72, 10.086], [3.292, 4.448, 9.017]]}}, "structure_relaxed_by_dft": {"cubic_cell_side_angstrom": 11.038, "positions_angstrom": {"In": [[1.703, 1.363, 10.039], [0.669, 6.69, 3.222], [1.045, 9.361, 1.144], [7.024, 0.98, 0.316], [5.226, 3.056, 5.848], [5.522, 6.15, 4.372], [4.684, 3.582, 1.013], [10.748, 6.998, 6.252], [4.993, 0.132, 5.103], [2.678, 5.835, 5.915], [7.401, 2.885, 3.08], [10.155, 6.79, 0.245], [3.632, 0.298, 1.807], [6.943, 6.072, 10.469], [1.866, 7.131, 8.898], [3.148, 8.639, 3.98], [2.118, 10.0, 7.301], [10.069, 8.934, 8.779], [2.223, 2.179, 6.916], [8.172, 8.343, 5.078], [4.784, 1.763, 8.904], [9.076, 9.673, 2.26], [4.95, 7.696, 7.49], [3.703, 6.673, 1.069], [4.16, 9.86, 10.019], [1.337, 4.452, 0.451], [8.231, 0.477, 4.835], [7.734, 5.914, 7.35], [2.671, 3.39, 3.582], [8.717, 5.677, 2.925], [7.12, 10.838, 7.697], [10.441, 1.742, 2.061], [10.956, 4.208, 8.072], [9.128, 3.769, 10.646], [7.881, 2.831, 7.899], [5.972, 8.812, 2.043]], "O": [[6.396, 6.824, 8.631], [9.727, 2.594, 8.825], [3.99, 3.233, 7.531], [0.686, 8.495, 7.561], [8.536, 0.978, 2.85], [5.88, 9.511, 8.739], [11.018, 5.453, 1.737], [2.436, 10.632, 0.145], [0.226, 0.141, 8.999], [1.611, 3.123, 8.793], [4.143, 4.58, 4.814], [9.58, 5.24, 6.878], [9.012, 1.872, 0.373], [1.093, 5.828, 7.373], [1.037, 0.413, 6.304], [3.273, 8.694, 8.537], [8.459, 5.453, 0.844], [6.847, 1.52, 9.256], [6.894, 4.031, 6.59], [0.458, 8.154, 10.276], [4.672, 7.367, 2.916], [6.863, 4.882, 3.442], [2.171, 7.768, 2.06], [8.653, 1.086, 6.764], [3.77, 2.969, 10.302], [4.866, 8.37, 0.298], [5.325, 5.491, 0.493], [8.591, 7.634, 10.143], [3.604, 6.051, 7.878], [10.464, 8.133, 1.896], [3.922, 2.205, 2.396], [9.78, 6.754, 4.352], [1.478, 7.536, 4.946], [10.514, 10.812, 1.092], [5.54, 1.071, 6.977], [3.331, 1.856, 5.103], [9.424, 9.866, 4.337], [7.732, 4.508, 9.285], [2.962, 4.693, 1.848], [0.84, 2.085, 3.555], [3.35, 10.012, 5.597], [0.254, 2.902, 6.405], [6.388, 1.765, 4.524], [7.409, 9.99, 0.874], [9.055, 8.052, 7.056], [3.066, 0.536, 8.555], [4.133, 7.375, 5.555], [6.858, 10.056, 5.654], [2.068, 10.348, 2.966], [7.671, 8.002, 2.945], [4.883, 10.237, 3.144], [2.517, 5.864, 10.44], [4.987, 0.445, 0.056], [6.6, 2.8, 1.188], [6.766, 6.989, 5.813], [1.345, 4.84, 4.446], [10.747, 5.037, 10.099], [0.789, 2.456, 0.556], [8.603, 10.353, 9.216], [9.419, 3.593, 3.287]], "Zn": [[7.28, 9.054, 10.086], [10.838, 3.54, 4.652], [1.627, 0.483, 4.448], [10.539, 1.186, 7.376], [9.836, 0.555, 10.238], [3.322, 4.458, 8.997]]}}, "run_times": ["melt and quench on the learned potential PET-MAD-S 1.6, 6 runs (100 to 102 atoms): 2,535 to 4,192 s each on 16 vCPUs (AMD EPYC, Intel Xeon).", "r²SCAN+rVV10 relaxation in VASP, 6 runs (100 to 102 atoms): 747 to 2,708 s each on 16 vCPUs (AMD EPYC).", "r²SCAN response to a field in VASP, 4 runs (100 to 102 atoms): 2,029 to 4,184 s each on 16 vCPUs (AMD EPYC, Intel Xeon).", "r²SCAN+rVV10 force constants in VASP, 4 runs (100 to 102 atoms): 1,377 to 1,997 s each on 16 vCPUs (AMD EPYC, Intel Xeon).", "r²SCAN+rVV10 elastic constants in VASP, 6 runs (100 to 102 atoms): 2,303 to 4,220 s each on 16 vCPUs (AMD EPYC, Intel Xeon).", "HSE06 levels in VASP, 4 runs (100 to 102 atoms): 262 to 460 s each on 16 vCPUs (AMD EPYC, Intel Xeon).", "r²SCAN optical spectrum in VASP, 4 runs (100 to 102 atoms): 1,428 to 2,297 s each on 16 vCPUs (AMD EPYC, Intel Xeon)."]}